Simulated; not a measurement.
{"formula": "SrMgPd4Sb2", "space_group": "R-3m", "property": "electric field gradients and quadrupole couplings", "method": {"name": "r²SCAN", "program": "our DFT code", "known_error": "In our tests on 74 crystals, 83 quadrupole couplings of various elements lay typically 10% from the measured ones, and within 25% four times in five, though small ones can be far off."}, "notes": ["The gradients are for atoms at rest. Vzz is the tensor's principal value of largest size. A coupling is the size of eQVzz/h, for the isotope's tabulated quadrupole moment Q (Stone, IAEA, INDC(NDS)-0833, 2021). A site's number counts its element's sites in the structure's order.", "Spin–orbit coupling is left out, which can move the gradients at and beside Sb. In our tests it moved some heavy elements' by next to nothing, and Bi's in Bi₂Se₃ by over half."], "caution": "Some of these results are doubtful; see the notes after them.", "values": {"sites": {"Sr": {"Vzz_1e21_V_per_m2": -1.5, "asymmetry": 0.0, "isotope": "87Sr", "quadrupole_coupling_size_MHz": 11.1, "highest_NQR_line_MHz": 1.85}, "Mg": {"Vzz_1e21_V_per_m2": -0.07, "asymmetry": 0.0, "isotope": "25Mg", "quadrupole_coupling_size_MHz": 0.36, "highest_NQR_line_MHz": 0.108}, "Pd1": {"Vzz_1e21_V_per_m2": -0.78, "asymmetry": 0.0, "isotope": "105Pd", "quadrupole_coupling_size_MHz": 12.5, "highest_NQR_line_MHz": 3.76}, "Pd2": {"Vzz_1e21_V_per_m2": 5.66, "asymmetry": 0.0, "isotope": "105Pd", "quadrupole_coupling_size_MHz": 90.3, "highest_NQR_line_MHz": 27.1}, "Sb": {"Vzz_1e21_V_per_m2": -3.76, "asymmetry": 0.0, "Vzz_axis": "along c (towards a neighbouring Pd)", "isotope": "121Sb", "quadrupole_coupling_size_MHz": 49.3, "highest_NQR_line_MHz": 14.8}}}, "structure": {"cell": {"a": 4.531, "c": 27.408}, "sites": [["Sr", "3a", 0, 0, 0], ["Mg", "3b", 0, 0, 0.5], ["Pd", "6c", 0, 0, 0.1398], ["Pd", "6c", 0, 0, 0.4075], ["Sb", "6c", 0, 0, 0.243]], "relaxed_in": "r²SCAN", "starting_structure": "a calculated one from the Alexandria database"}, "ground_state": {"method": "r²SCAN", "program": "our DFT code", "energy_above_hull_meV_per_atom": 75, "magnetic_order": "none"}, "notes_on_the_results": {"notes": ["By Löwdin's projections, Sb's p orbital along the axis of Vzz holds 1.30 electrons, and the two across it 1.19 each on average. These counts move charge from anions to cations, so they compare only between sites with like neighbours, and to about 0.03 electron. In our tests an imbalance of under 0.2 electron followed the gradient poorly.", "The gradient at Pd1 and Pd2 is what is left of large parts that cancel. In our repeats of gradients over 0.3 × 10²¹ V/m² that passed our other checks, our DFT code's and VASP's sizes differed by over a quarter at 3 of 36 sites of Pd and 12 of 55 of Pt.", "At Sr, Mg, Pd1 and Pd2, a coarser mesh of k-points may change the gradient by up to a quarter, or by 0.04 × 10²¹ V/m² where it is small."]}, "run_times": {"this_property": ["Our DFT code, r²SCAN single point with electric field gradients, 2 runs (8 atoms): 9 s (1,372 k-points) and 16 s (2,700 k-points) on 16 vCPUs (AMD EPYC).", "Our DFT code, r²SCAN single point (8 atoms, 578 k-points): 32 s on 4 vCPUs (AMD EPYC).", "Together these used 8.8 vCPU-minutes."]}}